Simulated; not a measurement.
{"formula": "CsSbF4", "space_group": "Pbam", "property": "point defect", "of": {"defect": "O on F's site", "site": ["F", "4h", 0.1627, 0.0966, 0.5]}, "method": {"name": "r²SCAN supercell at one k-point, searched from several starting structures in PBEsol, relaxed in VASP, given its energies by single points in our DFT code, corrected for its size, and set against HSE06's band edges", "program": "VASP 6.6.1 for the supercells' structures, with our DFT code for their energies, our DFT code for the band edges and the permittivity, and pydefect 0.10.1 for the correction", "known_error": "Twenty-four acceptors' levels were 0.26 eV from measured ones on average, and mostly too deep, and localised holes were up to 0.8 eV too deep; formation energies were 0.5 eV off for Schottky and Frenkel pairs, nearly all in halides, and a like calculation of neutral oxygen vacancies was 0.8 eV off. All those tests but the oxygen vacancies' had VASP's energies for the supercells, and not our DFT code's. The cells weren't relaxed again in our DFT code, which would usually change the energies only slightly. A capture's relaxation and emission peak are more sensitive to that."}, "notes": ["Charges from +1 to −1 were calculated, in a supercell of 96 atoms whose images lie 11.5 Å apart. There, at one mean-value k-point, away from Γ, VASP relaxed eleven defect structures with PBEsol, and then, with r²SCAN, the best at each charge that the defect held. A relaxation stops, often at its first step in the second functional, once it is predicted to gain under 4 meV more in the first or 8 meV in the second, and that gain is counted. One that runs out of steps may have up to 50 meV left. The size correction (after Kumagai and Oba) uses a static permittivity of 7.0 to 15.1 by axis. Of three sites it is on the one that is lowest at a charge of −1, by 0.07 and 0.12 eV in PBEsol. Its other charges were started only there, and on another site its levels may differ. Of the five sites that F has, only three were calculated.", "The remaining notes are on the crystal's structure and ground state.", "The gap of a halide in r²SCAN is typically 25 to 35% too narrow, by our tests."], "caution": "Some of these results are doubtful; see the notes after them.", "structure": {"cell": {"a": 9.619, "b": 15.702, "c": 6.342}, "sites": [["Cs", "4g", 0.0914, 0.1155, 0], ["Cs", "4h", 0.1384, 0.7624, 0.5], ["Sb", "4g", 0.0292, 0.3712, 0], ["Sb", "4h", 0.2129, 0.499, 0.5], ["F", "4g", 0.112, 0.7182, 0], ["F", "4h", 0.1627, 0.0966, 0.5], ["F", "8i", 0.1106, 0.2949, 0.2236], ["F", "8i", 0.1237, 0.5857, 0.2442], ["F", "8i", 0.1596, 0.9524, 0.2796]], "relaxed_in": "r²SCAN", "starting_structure": "a measured one from the Crystallography Open Database"}, "values": {"host_band_gap_eV": 5.84, "stable_charges": [1, 0, -1], "transition_levels": [{"charges": "+1/0", "above_valence_band_eV": null, "below_conduction_band_eV": null}, {"charges": "0/-1", "above_valence_band_eV": 2.58, "below_conduction_band_eV": 3.26, "kind": "hole localised at the defect"}], "formation_energy_with_fermi_level_at_valence_band_top_eV": {"+1": null, "0": 1.3, "-1": 3.88}, "formation_energy_with_fermi_level_in_mid_gap_eV": 0.96, "growth_for_these_energies": {"favours_the_defect": "most", "chemical_potentials_from_elements_at_0_K_eV": {"O": -1.75, "F": -3.09}, "in_equilibrium_with": ["solid Cs₂SbF₅ from the Materials Project", "solid SbO₂ from the Materials Project", "solid CsSbOF₄ from the Materials Project"]}, "unpaired_electrons": {"+1": null, "0": 1, "-1": 0}, "capture_of_a_carrier": {"charge_before": 0, "captures": "electron", "zero_phonon_line_eV": 3.26, "relaxation_energy_eV": 1.55, "mean_phonon_energy_meV": 40, "huang_rhys_factor": 38.7, "classical_barrier_to_nonradiative_capture_eV": 0.47, "emission_peak_if_radiative_eV": 1.71, "emission_width_at_300_K_eV": 0.73}}, "ground_state": {"method": "r²SCAN", "program": "our DFT code", "energy_above_hull_meV_per_atom": 0, "magnetic_order": "none"}, "notes_on_the_results": {"notes": ["Aligned by the mean electrostatic potential, HSE06's valence-band top lies 0.54 eV below r²SCAN's, and its conduction-band bottom 0.23 eV above r²SCAN's, whose gap is 5.07 eV with the supercell's settings. These values leave out spin–orbit coupling, which narrows the ground state's gap by 0.06 eV. Unless it is said below, a deep level stays put while those edges move, so its depth changes by that edge's shift.", "The formation energies and levels are from single points in our DFT code with r²SCAN, at the same k-point, on the structures that VASP relaxed: the perfect cell's and the defect's at charges of +1, 0 and −1, and also as the trapped hole distorts it. The elements' energies are our DFT code's too, as the chemical potentials are. The structures, the spins, the orbitals that decide which states count and the relaxation that follows a capture are VASP's. So are r²SCAN's own gap and band edges above, and the energy by which the perfect crystal traps a carrier, which therefore compares only roughly with the energies here.", "The level (+1/0) isn't settled, since if the localised hole comes out too deep, it comes out too near the valence band. At the level (0/−1) the hole is localised on a single O (one with 4 Cs and 1 Sb neighbours). Its energy is taken from the orbital that it empties, in the distorted cell with that orbital filled, since r²SCAN would spread it out, and moves with the valence-band top from r²SCAN to HSE06.", "At a charge of −1, it has 1 Sb at 1.86 Å, where F had 1 Sb at 1.94 Å. At a charge of +1, it has 1 Sb at 1.81 Å, where F had 1 Sb at 1.94 Å, and lies 0.6 Å off the site, and 2 F atoms have moved 0.8 Å off their sites. At a charge of 0 the defect has the localised hole. 89% of its orbital is on one O. The O's bond to Sb, of 1.86 Å, lengthens by 0.11 Å, and its 4 bonds to Cs, of 3.06 to 3.30 Å, lengthen by between 0.09 and 0.27 Å.", "At a charge of 0 the defect can capture an electron from the conduction-band bottom, which frees 3.26 eV. The atoms then move, by 5.9 amu^½ Å in mass-weighted distance, and give 1.55 eV to phonons, so the emission peaks at 1.71 eV. Of that relaxation, 0.46 eV is the correction for the cell's size, mostly for the ions' polarisation beyond it. The motion and its forces are only those within the cell. By the forces that set off that motion, the phonons' mean energy is 40 meV, and so the Huang–Rhys factor is 39. That makes the band 0.58 eV wide at half its height in the cold, and 0.73 eV at 300 K. The two states' parabolas cross 0.47 eV up, which is the classical barrier to capture without light. Any error in HSE06's gap passes into these energies. Stiff modes rule the phonons' mean energy, so the Huang–Rhys factor is a lower bound. The electron is taken from its band's edge, though by this method it first traps itself in this crystal, by 1.92 eV, which would lower the zero-phonon line by as much. In our tests in GaN, this method's emission peaks were 0.15 to 0.9 eV too low.", "By this method a hole also traps itself in the perfect crystal, by 1.67 eV, so no more than the rest of its depth binds it to the defect.", "F₂ and O₂ are taken as no richer than at 1000 K and 1 bar, and all else is at 0 K. With the Fermi level near enough to the valence-band top, or less than 1.96 eV below the conduction-band bottom, its energy is below zero, so it would form until it had pushed the Fermi level back.", "Only the nearest neighbours are listed, so longer bonds may be left out. HSE06 often makes so wide a gap too narrow, by a few tenths of an eV or, in the widest, by over 2 eV, so levels may lie further from one edge or both than is given, and one just inside the true gap may be missed. The edges' error also passes into the formation energies of charged states, and of those with a shallow or localised carrier.", "With two or more holes, this defect may have a lower structure than the search found, since the atoms around it can then bond or move in more ways than were tried. So the values that this is likeliest to change aren't given, and the others are for the structures that were found."]}, "run_times": {"this_property": ["Our DFT code, r²SCAN single point (48 atoms, 12 k-points): 34 s on 4 vCPUs (Intel Xeon).", "Our DFT code, HSE06 single point with band energies (48 atoms, 6 k-points, bands at 3 k-points): 5.5 min on 32 vCPUs (Intel Xeon).", "Our DFT code, r²SCAN single point with band energies (48 atoms, 30 k-points, bands at 4 k-points): 24 s on 16 vCPUs (Intel Xeon).", "Our DFT code, r²SCAN DFPT Γ-point phonons, permittivity and Born charges with their ground state (48 atoms, 12 k-points, further k-points of its own for the field's response): 5.9 min on 16 vCPUs (Intel Xeon).", "pydefect, finite-size charge corrections, 18 runs: 2 to 5 s each on 4 vCPUs, summing to 51 s.", "Our DFT code, r²SCAN single point, 5 runs (96 atoms, 1 k-point): from 49 s to 2.0 min (spin-polarised) on 4 vCPUs (Intel Xeon), summing to 5.8 min.", "Our DFT code, r²SCAN single point with band energies (48 atoms, 30 k-points, bands at 12 k-points): 2.2 min on 4 vCPUs (Intel Xeon).", "Its runs, timed or not, include those on the perfect crystal, and any on an element, but not those behind its hull of competing phases."]}}